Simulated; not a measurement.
{"series": "A free film of a compound in the phase monoclinic (P2₁/c) with (-101) faces, 8 layers of cations thick, at its crystal's own lattice, with 1 × (HCl taken up) on each face of the cell", "what_changes": "the compound", "about": "These values are gathered from the members' own records, and the series may have further members that aren't given here. A pair of members is compared in the methods that have both. The methods disagree on it if two put it in opposite orders, each by more than any stated margin, and it's otherwise too close to tell if one is within that margin. Signs are counted likewise. A percentage is null where the mean size is within the margin. Agreement between methods doesn't show that they're right.", "quantities": [{"quantity": "the mean surface energy of its two faces, against free HCl at 0 K, in J/m²", "methods_and_checks": ["Single points, in VASP unless another code is named, on r²SCAN+rVV10 structures that the learned potential PET-MAD searched, at 0 K with static nuclei. One-shot HSE06 is HSE06's energy and levels on r²SCAN+rVV10's orbitals, without self-consistency. It hasn't been checked against measurements. A search with twice the effort, from another seed, found a lower form, by over 0.02 J/m², in 3 of 34 films with an ending or moved ions that keep their phase. The largest gain was 0.09 J/m², or 8% of their mean surface energy. The records give the forms so found, but a film with no such start may have missed as much."], "members": [{"member": "HfO2", "r²SCAN+rVV10": 0.716, "r²SCAN": 0.521, "PBEsol": 0.485, "LDA": 0.607, "one-shot HSE06": 0.404}, {"member": "ZrO2", "r²SCAN+rVV10": 0.637, "r²SCAN": 0.458, "PBEsol": 0.441, "LDA": 0.56, "one-shot HSE06": 0.365}, {"member": "Hf0.5Zr0.5O2", "note": "The bare film that its change counts from lies on another cut of the crystal, so that change includes rearranging the film from one cut to the other.", "r²SCAN+rVV10": 0.67, "r²SCAN": 0.483, "PBEsol": 0.462, "LDA": 0.585, "one-shot HSE06": 0.379}], "agreement": {"margin": 0.02, "all methods": {"on_each_member's_sign": {"agree": 3, "disagree": 0}, "on_each_pair's_order": {"agree": 2, "disagree": 0, "too_close_to_tell": 1}}, "r²SCAN against r²SCAN+rVV10": {"on_each_member's_sign": {"agree": 3, "disagree": 0}, "on_each_pair's_order": {"agree": 3, "disagree": 0}, "mean_difference": -0.187, "mean_absolute_difference_as_percent_of_the_mean_size": 27.7, "mean_absolute_difference_in_changes_between_members_as_percent_of_their_mean_size": 20.3}, "PBEsol against r²SCAN+rVV10": {"on_each_member's_sign": {"agree": 3, "disagree": 0}, "on_each_pair's_order": {"agree": 3, "disagree": 0}, "mean_difference": -0.212, "mean_absolute_difference_as_percent_of_the_mean_size": 31.4, "mean_absolute_difference_in_changes_between_members_as_percent_of_their_mean_size": 44.3}, "LDA against r²SCAN+rVV10": {"on_each_member's_sign": {"agree": 3, "disagree": 0}, "on_each_pair's_order": {"agree": 3, "disagree": 0}, "mean_difference": -0.0903, "mean_absolute_difference_as_percent_of_the_mean_size": 13.4, "mean_absolute_difference_in_changes_between_members_as_percent_of_their_mean_size": 40.5}, "one-shot HSE06 against r²SCAN+rVV10": {"on_each_member's_sign": {"agree": 3, "disagree": 0}, "on_each_pair's_order": {"agree": 2, "disagree": 0, "too_close_to_tell": 1}, "mean_difference": -0.292, "mean_absolute_difference_as_percent_of_the_mean_size": 43.3, "mean_absolute_difference_in_changes_between_members_as_percent_of_their_mean_size": 50.6}}}, {"quantity": "the film's energy over the compound's usual crystal, against free HCl at 0 K, in meV per cation", "methods_and_checks": ["Single points, in VASP unless another code is named, on r²SCAN+rVV10 structures that the learned potential PET-MAD searched, at 0 K with static nuclei. One-shot HSE06 is HSE06's energy and levels on r²SCAN+rVV10's orbitals, without self-consistency. It hasn't been checked against measurements. A search with twice the effort, from another seed, found a lower form, by over 0.02 J/m², in 3 of 34 films with an ending or moved ions that keep their phase. The largest gain was 0.09 J/m², or 8% of their mean surface energy. The records give the forms so found, but a film with no such start may have missed as much."], "members": [{"member": "HfO2", "r²SCAN+rVV10": 193.8, "r²SCAN": 141.1, "PBEsol": 131.4, "LDA": 164.4, "one-shot HSE06": 109.2}, {"member": "ZrO2", "r²SCAN+rVV10": 175.8, "r²SCAN": 126.5, "PBEsol": 121.6, "LDA": 154.6, "one-shot HSE06": 100.8}, {"member": "Hf0.5Zr0.5O2", "note": "The bare film that its change counts from lies on another cut of the crystal, so that change includes rearranging the film from one cut to the other.", "r²SCAN+rVV10": 183.2, "r²SCAN": 132.0, "PBEsol": 126.2, "LDA": 159.8, "one-shot HSE06": 103.6}], "agreement": {"margin": 3.0, "all methods": {"on_each_member's_sign": {"agree": 3, "disagree": 0}, "on_each_pair's_order": {"agree": 2, "disagree": 0, "too_close_to_tell": 1}}, "r²SCAN against r²SCAN+rVV10": {"on_each_member's_sign": {"agree": 3, "disagree": 0}, "on_each_pair's_order": {"agree": 3, "disagree": 0}, "mean_difference": -51.1, "mean_absolute_difference_as_percent_of_the_mean_size": 27.7, "mean_absolute_difference_in_changes_between_members_as_percent_of_their_mean_size": 18.9}, "PBEsol against r²SCAN+rVV10": {"on_each_member's_sign": {"agree": 3, "disagree": 0}, "on_each_pair's_order": {"agree": 3, "disagree": 0}, "mean_difference": -57.9, "mean_absolute_difference_as_percent_of_the_mean_size": 31.4, "mean_absolute_difference_in_changes_between_members_as_percent_of_their_mean_size": 45.6}, "LDA against r²SCAN+rVV10": {"on_each_member's_sign": {"agree": 3, "disagree": 0}, "on_each_pair's_order": {"agree": 3, "disagree": 0}, "mean_difference": -24.7, "mean_absolute_difference_as_percent_of_the_mean_size": 13.4, "mean_absolute_difference_in_changes_between_members_as_percent_of_their_mean_size": 45.6}, "one-shot HSE06 against r²SCAN+rVV10": {"on_each_member's_sign": {"agree": 3, "disagree": 0}, "on_each_pair's_order": {"agree": 2, "disagree": 0, "too_close_to_tell": 1}, "mean_difference": -79.7, "mean_absolute_difference_as_percent_of_the_mean_size": 43.3, "mean_absolute_difference_in_changes_between_members_as_percent_of_their_mean_size": 53.3}}}, {"quantity": "the film's gap, in eV", "methods_and_checks": ["Single points, in VASP unless another code is named, on r²SCAN+rVV10 structures that the learned potential PET-MAD searched, at 0 K with static nuclei. One-shot HSE06 is HSE06's energy and levels on r²SCAN+rVV10's orbitals, without self-consistency. The crystals' ionisation energies in HSE06, one-shot or self-consistent, against 9 from photoemission on oxides and GaN: 7% off on average (our mark is 10%), and 3 are too large in size; the changes between them are 71% off (mark 50%), and 24 of 27 go the right way. This missed our marks. A search with twice the effort, from another seed, found a lower form, by over 0.02 J/m², in 3 of 34 films with an ending or moved ions that keep their phase. The largest gain was 0.09 J/m², or 8% of their mean surface energy. The records give the forms so found, but a film with no such start may have missed as much. With hydrogen on the faces, the levels depend on which of several nearly tied arrangements is lowest. In 33 of our first 94 watered films with several forms, those within 0.1 eV of each other differed by over 0.5 eV in the vacuum's step, and by up to 1.9 eV, or 30% of an ionisation energy. One-shot gaps are wider than self-consistent ones by 10% in TiO2, 32% in CeO2, and within 5% of them in our other compounds that had both."], "members": [{"member": "HfO2", "r²SCAN+rVV10": 4.57, "one-shot HSE06": 5.74}, {"member": "ZrO2", "r²SCAN+rVV10": 4.14, "one-shot HSE06": 5.28}, {"member": "Hf0.5Zr0.5O2", "note": "The bare film that its change counts from lies on another cut of the crystal, so that change includes rearranging the film from one cut to the other.", "r²SCAN+rVV10": 4.23, "one-shot HSE06": 5.39}], "agreement": {"margin": 0.05, "one-shot HSE06 against r²SCAN+rVV10": {"on_each_member's_sign": {"agree": 3, "disagree": 0}, "on_each_pair's_order": {"agree": 3, "disagree": 0}, "mean_difference": 1.16, "mean_absolute_difference_as_percent_of_the_mean_size": 26.8, "mean_absolute_difference_in_changes_between_members_as_percent_of_their_mean_size": 7.0}}}, {"quantity": "the crystal's ionisation energy through the film's faces, as their mean, in eV", "methods_and_checks": ["Single points, in VASP unless another code is named, on r²SCAN+rVV10 structures that the learned potential PET-MAD searched, at 0 K with static nuclei. One-shot HSE06 is HSE06's energy and levels on r²SCAN+rVV10's orbitals, without self-consistency. The crystals' ionisation energies in HSE06, one-shot or self-consistent, against 9 from photoemission on oxides and GaN: 7% off on average (our mark is 10%), and 3 are too large in size; the changes between them are 71% off (mark 50%), and 24 of 27 go the right way. This missed our marks. A search with twice the effort, from another seed, found a lower form, by over 0.02 J/m², in 3 of 34 films with an ending or moved ions that keep their phase. The largest gain was 0.09 J/m², or 8% of their mean surface energy. The records give the forms so found, but a film with no such start may have missed as much. With hydrogen on the faces, the levels depend on which of several nearly tied arrangements is lowest. In 33 of our first 94 watered films with several forms, those within 0.1 eV of each other differed by over 0.5 eV in the vacuum's step, and by up to 1.9 eV, or 30% of an ionisation energy. One-shot gaps are wider than self-consistent ones by 10% in TiO2, 32% in CeO2, and within 5% of them in our other compounds that had both."], "members": [{"member": "HfO2", "r²SCAN+rVV10": 8.14, "one-shot HSE06": 8.87}, {"member": "ZrO2", "r²SCAN+rVV10": 8.15, "one-shot HSE06": 8.88}, {"member": "Hf0.5Zr0.5O2", "note": "The bare film that its change counts from lies on another cut of the crystal, so that change includes rearranging the film from one cut to the other.", "r²SCAN+rVV10": 8.16, "one-shot HSE06": 8.9}], "agreement": {"margin": 0.05, "one-shot HSE06 against r²SCAN+rVV10": {"on_each_member's_sign": {"agree": 3, "disagree": 0}, "on_each_pair's_order": {"agree": 0, "disagree": 0, "too_close_to_tell": 3}, "mean_difference": 0.733, "mean_absolute_difference_as_percent_of_the_mean_size": 9.0, "mean_absolute_difference_in_changes_between_members_as_percent_of_their_mean_size": null}}}, {"quantity": "the energy of the change from the bare film, against free HCl at 0 K, in eV for each (HCl taken up)", "methods_and_checks": ["Single points, in VASP unless another code is named, on r²SCAN+rVV10 structures that the learned potential PET-MAD searched, at 0 K with static nuclei. One-shot HSE06 is HSE06's energy and levels on r²SCAN+rVV10's orbitals, without self-consistency. It hasn't been checked against measurements. A search with twice the effort, from another seed, found a lower form, by over 0.02 J/m², in 3 of 34 films with an ending or moved ions that keep their phase. The largest gain was 0.09 J/m², or 8% of their mean surface energy. The records give the forms so found, but a film with no such start may have missed as much."], "members": [{"member": "HfO2", "r²SCAN+rVV10": -2.455, "r²SCAN": -2.369, "PBEsol": -2.187, "LDA": -2.395, "one-shot HSE06": -2.315}, {"member": "ZrO2", "r²SCAN+rVV10": -2.246, "r²SCAN": -2.224, "PBEsol": -1.99, "LDA": -2.113, "one-shot HSE06": -2.213}, {"member": "Hf0.5Zr0.5O2", "note": "The bare film that its change counts from lies on another cut of the crystal, so that change includes rearranging the film from one cut to the other.", "r²SCAN+rVV10": -2.309, "r²SCAN": -2.285, "PBEsol": -2.058, "LDA": -2.172, "one-shot HSE06": -2.263}], "agreement": {"margin": 0.03, "all methods": {"on_each_member's_sign": {"agree": 3, "disagree": 0}, "on_each_pair's_order": {"agree": 3, "disagree": 0}}, "r²SCAN against r²SCAN+rVV10": {"on_each_member's_sign": {"agree": 3, "disagree": 0}, "on_each_pair's_order": {"agree": 3, "disagree": 0}, "mean_difference": 0.044, "mean_absolute_difference_as_percent_of_the_mean_size": 1.9, "mean_absolute_difference_in_changes_between_members_as_percent_of_their_mean_size": 30.6}, "PBEsol against r²SCAN+rVV10": {"on_each_member's_sign": {"agree": 3, "disagree": 0}, "on_each_pair's_order": {"agree": 3, "disagree": 0}, "mean_difference": 0.258, "mean_absolute_difference_as_percent_of_the_mean_size": 11.1, "mean_absolute_difference_in_changes_between_members_as_percent_of_their_mean_size": 8.1}, "LDA against r²SCAN+rVV10": {"on_each_member's_sign": {"agree": 3, "disagree": 0}, "on_each_pair's_order": {"agree": 3, "disagree": 0}, "mean_difference": 0.11, "mean_absolute_difference_as_percent_of_the_mean_size": 4.7, "mean_absolute_difference_in_changes_between_members_as_percent_of_their_mean_size": 36.8}, "one-shot HSE06 against r²SCAN+rVV10": {"on_each_member's_sign": {"agree": 3, "disagree": 0}, "on_each_pair's_order": {"agree": 3, "disagree": 0}, "mean_difference": 0.073, "mean_absolute_difference_as_percent_of_the_mean_size": 3.1, "mean_absolute_difference_in_changes_between_members_as_percent_of_their_mean_size": 51.2}}}, {"quantity": "the mean surface stress, in N/m", "methods_and_checks": ["Single points, in VASP unless another code is named, on r²SCAN+rVV10 structures that the learned potential PET-MAD searched, at 0 K with static nuclei. One-shot HSE06 is HSE06's energy and levels on r²SCAN+rVV10's orbitals, without self-consistency. It hasn't been checked against measurements. A search with twice the effort, from another seed, found a lower form, by over 0.02 J/m², in 3 of 34 films with an ending or moved ions that keep their phase. The largest gain was 0.09 J/m², or 8% of their mean surface energy. The records give the forms so found, but a film with no such start may have missed as much."], "members": [{"member": "HfO2", "r²SCAN+rVV10": 1.59}, {"member": "ZrO2", "r²SCAN+rVV10": 1.51}, {"member": "Hf0.5Zr0.5O2", "note": "The bare film that its change counts from lies on another cut of the crystal, so that change includes rearranging the film from one cut to the other.", "r²SCAN+rVV10": 1.62}]}]}